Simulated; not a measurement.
{"property": "capture of carriers at a defect's level", "host": "wurtzite ZnO", "formula": "ZnO", "space_group": "P6_3mc", "defect": "Ga on a site of Zn next to Sn on a site of Zn", "symbol": "Ga_Zn–Sn_Zn", "level": "(+2/+1)", "series": ["Capture at the levels of Ga_Zn–Sn_Zn in wurtzite ZnO", "Capture at the (+2/+1) level of Ga_Zn in wurtzite ZnO, alone and with a neighbouring defect", "Capture at the (+2/+1) level of Sn_Zn in wurtzite ZnO, alone and with a neighbouring defect"], "method": "Every value is calculated by DFT, and not measured, in our plane-wave PAW DFT code. Each is under its method's name: the screened hybrid HSE06; DD-r²SCAN, which is r²SCAN with a share of 1/ε∞ = 0.229 of unscreened exact exchange; the middle-range hybrid HISS; or plain r²SCAN, whose gap is too narrow. The cell has 140 sites, on r²SCAN's lattice, with one mean-value k-point and smooth cutoffs centred on 510 eV (HSE06 and HISS) and 540 eV (DD-r²SCAN and r²SCAN). Each charge's start came from a search of many sites, shapes and spins in r²SCAN and HSE06, on an earlier build. HSE06 relaxed those starts. To find two states that a downhill path joins, one charge's structure is then given the other charge and relaxed. Each method relaxed both states at those spins, and followed each along the line through the minima, with closed shells kept unpolarised. Lower electronic states were searched for at both minima's structures, and not at the other points. The points take a looser SCF tolerance than the default, which moved a test's energy by under 0.2 meV. Where the carrier leaves its orbital on the defect, the difference of the two curves is extended as a straight line. Levels have Kumagai and Oba's correction (Phys. Rev. B 89, 195205), and count from that method's own band edges. The ions beyond the cell are added, as a second vibration that a point charge displaces, to the relaxation energies, Huang–Rhys factors, light, barriers and cross-sections. Cross-sections follow Alkauskas, Yan and Van de Walle (Phys. Rev. B 90, 075202), on each method's anharmonic curves. All take HSE06's electron–phonon coupling with the bands within 26 meV of the edge, uncorrected for the cell's charge, and a point charge's Sommerfeld factor at HSE06's harmonic mean mass. That analysis is by our own code. There is no spin–orbit coupling, dispersion term, vibrational entropy or narrowing of the gap by vibrations.", "lab_check": {"result": "This kind missed most of the marks that were set before it was compared with measurements. Only its levels passed. The figures are HSE06's, mostly for Si, Ge and GaN, and no gate oxide or silicon nitride was checked.", "levels": "Passed in HSE06 and DD-r²SCAN, and missed in the other two. 55 of 57 were found, and missed by 0.13 eV on average (10% of the gap), and by up to 0.67. DD-r²SCAN's missed by 0.13, HISS's by 0.18 and r²SCAN's by 0.28. Differences within a host missed by 0.14 eV, which is 90% of their mean size, though those over 0.2 eV had the right sign in 93% of pairs. The only three in oxides (Ga₂O₃ and ZnO) were all about 0.4 eV too shallow (34 to 71% of their depth). HSE06's gaps of GaN and AlN are 8% too narrow, and the other hybrids' 5 to 16% too wide. Oxides' gaps may be further off.", "relaxation_energies": "Missed. 20 were too large by 0.17 eV on average (53% of the measured mean), as an offset and not a factor, and the other hybrids' were larger still. In GaN about 0.07 eV of that comes from how the measured ones are defined. Changes within a host were good to 28%, and those over 0.1 eV had the right sign in 96% of pairs. Ten phonon energies were 37% too low, largely as they leave out the ions beyond the cell.", "light": "Missed. All 16 energies were too low, by 0.45 eV on average (17%; DD-r²SCAN's missed by 12% and HISS's by 11%) and by up to 1.3 in ZnO, though changes over 0.2 eV within a host all had the right sign. Ten widths in GaN were within 11% on average, but their order was unreliable.", "cross_sections": "Missed badly. 30 of 44 got a value. The 16 that release under three times their relaxation energy were off by a median factor of 10, and by up to 10⁵. The other 14 were off by a median factor of about 6,000, and by up to 10¹⁰ or more, nearly all too low, as were all 7 at attractive centres.", "barriers": "Missed. The cross-sections' own had a value for only 11, which missed by 0.02 eV on average, or as much as their size. Of the 16 classical barriers on the curves, 8 were under 0.1 eV, and the rest were 0.12 to 2.3 eV. So a high barrier or a small cross-section here doesn't show that the real capture is slow."}, "known_error": "A random sample, of 69 levels of 25 defects, was repeated in HSE06 in a cell about twice as large, at one k-point. In gaps over 2 eV the levels moved by 0.3% of the gap on average, the relaxation energies by 1.5% of their mean and the barriers by 5% of theirs. In narrower gaps those were 1.3%, 7% and 27%, the last mostly in a few cases. Cross-sections typically moved under twofold, but at worst by over 10⁵ (in Ge). By the later, fuller set of those repeats, about one in nine distances between the minima, and one in seven Huang–Rhys factors, moved by 10% or more. Searching 26 crossings in all coordinates changed their barriers by about 20% of their mean, and lowered 5 by over 0.1 eV. In a small cell, VASP's HSE06 repeated 172 sums of the two relaxation energies to 0.3% of their mean in the wider gaps, and to 0.5% in the narrower. In one more it ended in another electronic state, and was 55% higher. A barrier that rests on an extended curve is rough. Searching 61 defects again, with three times the random moves, found a lower state at 7 of their 183 stable charges (4%).", "definitions": "Q is the mass-weighted distance along the straight line from the higher charge's minimum (x = 0) to the lower's (x = 1). A charge's relaxation energy is its energy at the other's structure above its own minimum. Its phonon energy is from the cell's curvature along Q about that minimum, and its Huang–Rhys factor counts the phonons in its relaxation. A barrier on the curves is the least classical energy at which the two states meet, with the carrier at its band's edge. Tunnelling or a crossing off the line can make a real activation energy far lower, and a repulsive centre's field adds to it. Marcus's is (released − λ)²/4λ, for the mean relaxation energy λ, where the two are within twofold. A capture is inverted if it releases more than the final charge's relaxation energy. Light's energies are vertical ones, between the level and that band's edge. They're given where they lie in the gap and both charges keep the carrier on the defect, and don't show that it glows. A width is at half height, for a Gaussian. It takes one vibration along the line for all those in the cell, and so is narrower than they would give wherever soft and stiff ones both take part. A cross-section is for direct capture by many phonons alone, into one final structure, and is the coefficient over √(3kT/m), with the density-of-states mass. It leaves out capture through excited or hydrogen-like states, other vibrations, Auger capture and light, so a real one can be far larger. The carrier is taken to be in its band, though many oxides trap holes by themselves. A host's atom between the sites, with an empty site beside it, has sometimes just swung aside by about 1 Å, with its bonds whole. A small v is a vacancy.", "notes_with_values_in_HSE06_unless_they_name_another_method": ["Some of these results are doubtful; see the notes after them."], "band_gap_eV": {"HSE06": 2.54, "DD-r²SCAN": 3.35, "HISS": 3.46, "r²SCAN": 1.26}, "level_above_valence_band_eV": {"HSE06": 1.97, "DD-r²SCAN": 2.39, "HISS": 2.49, "r²SCAN": 1.06}, "distance_between_the_minima_u½Å": {"HSE06": 4.0, "DD-r²SCAN": 4.33, "HISS": 4.16, "r²SCAN": 3.13}, "longest_move_of_an_atom_Å": {"HSE06": 0.61, "DD-r²SCAN": 0.7, "HISS": 0.69, "r²SCAN": 0.32}, "part_of_each_relaxation_energy_from_ions_beyond_the_cell_eV": 0.21, "states": [{"charge": 2, "net_spin_μB": 1, "structure_in_HSE06": "One Sn lies on a 4-fold site of Zn, with 4 O at 2.02 to 2.10 Å. One Ga lies on a 4-fold site of Zn, with 4 O at 1.85 to 1.90 Å. Those two atoms are 3.33 Å apart.", "relaxation_energy_eV": {"HSE06": 1.16, "DD-r²SCAN": 1.34, "HISS": 1.44, "r²SCAN": 0.6}, "phonon_energy_meV": {"HSE06": 25, "DD-r²SCAN": 27, "HISS": 29, "r²SCAN": 18}, "Huang_Rhys_factor": {"HSE06": 41.0, "DD-r²SCAN": 44.0, "HISS": 46.0, "r²SCAN": 25.0}}, {"charge": 1, "net_spin_μB": 0, "structure_in_HSE06": "One Sn lies on a 4-fold site of Zn, with 4 O at 2.10 to 2.58 Å. One Ga lies on a 4-fold site of Zn, with 4 O at 1.83 to 1.87 Å. Those two atoms are 3.34 Å apart.", "relaxation_is_a_rough_one_from_an_extended_curve_in": "HSE06, DD-r²SCAN, HISS and r²SCAN", "relaxation_energy_eV": {"HSE06": 0.6, "DD-r²SCAN": 0.67, "HISS": 0.82, "r²SCAN": 0.41}, "phonon_energy_meV": {"HSE06": 19, "DD-r²SCAN": 23, "HISS": 25, "r²SCAN": 14}, "Huang_Rhys_factor": {"HSE06": 24.0, "DD-r²SCAN": 23.0, "HISS": 28.0, "r²SCAN": 17.0}}], "electron_capture": {"reaction": "Ga_Zn–Sn_Zn(+2) + e⁻ → Ga_Zn–Sn_Zn(+1)", "centre": "attractive", "energy_released_eV": {"HSE06": 0.57, "DD-r²SCAN": 0.96, "HISS": 0.97, "r²SCAN": 0.2}, "barrier_rests_on_an_extended_curve_in": "HSE06, DD-r²SCAN, HISS and r²SCAN", "barrier_on_the_curves_eV": {"HSE06": 0.0, "DD-r²SCAN": 0.06, "HISS": 0.01, "r²SCAN": 0.03}, "Marcus's_barrier_eV": {"HSE06": 0.03, "HISS": 0.01, "r²SCAN": 0.05}, "absorbed_light_that_frees_the_carrier_eV": {"HSE06": 1.74, "DD-r²SCAN": 2.31, "HISS": 2.41, "r²SCAN": 0.8}, "doubts_on_the_cross_section": "A value over 1.7e-13 cm² passes what s-wave scattering allows at 300 K, so it only shows that the capture is very fast.", "direct_multiphonon_cross_section_at_300_K_cm²": {"HSE06": 1.8e-11, "DD-r²SCAN": 4.3e-12, "HISS": 1.3e-11}, "its_range_among_the_hybrids_in_decades": 0.6, "in_HSE06": {"coupling_eV_per_u½Å": 0.2, "coupling_taken_at": "Ga_Zn–Sn_Zn(+1)", "Sommerfeld_factor_at_300_K": 18.0, "coefficient_at_300_K_cm³_per_s": 0.00043, "cross_section_cm²": {"150 K": 4.2e-11, "450 K": 1.1e-11}, "its_activation_energy_near_300_K_eV": -0.03}}, "hole_capture": {"reaction": "Ga_Zn–Sn_Zn(+1) + h⁺ → Ga_Zn–Sn_Zn(+2)", "centre": "repulsive", "energy_released_eV": {"HSE06": 1.97, "DD-r²SCAN": 2.39, "HISS": 2.49, "r²SCAN": 1.06}, "barrier_rests_on_an_extended_curve_in": "DD-r²SCAN", "barrier_on_the_curves_eV": {"r²SCAN": 0.05}, "Marcus's_barrier_eV": {"HSE06": 0.33, "HISS": 0.41, "r²SCAN": 0.16}, "emitted_light_eV": {"HSE06": 0.81, "DD-r²SCAN": 1.04, "HISS": 1.05, "r²SCAN": 0.46}, "its_width_at_0_K_eV": {"HSE06": 0.46, "DD-r²SCAN": 0.45, "HISS": 0.47}, "direct_multiphonon_cross_section_at_300_K_cm²": {"HSE06": 7.6e-22, "DD-r²SCAN": 1.7e-23, "HISS": 1.9e-23}, "its_range_among_the_hybrids_in_decades": 1.7, "in_HSE06": {"coupling_eV_per_u½Å": 0.0037, "coupling_taken_at": "Ga_Zn–Sn_Zn(+1)", "Sommerfeld_factor_at_300_K": 0.0015, "coefficient_at_300_K_cm³_per_s": 6.8e-15, "cross_section_cm²": {"150 K": 1.8e-23, "450 K": 5.3e-21}, "its_activation_energy_near_300_K_eV": 0.13}}, "agreement_between_methods": {"the_level_lies": {"in the gap's upper half": "HSE06, DD-r²SCAN, HISS and r²SCAN"}, "the_lower_barrier_on_the_curves_is": {"the electron's": "HSE06, DD-r²SCAN and HISS", "neither, within 0.05 eV or both too high": "r²SCAN"}, "the_electron's_capture_is": {"not inverted": "HSE06 and r²SCAN", "inverted": "DD-r²SCAN and HISS"}, "the_hole's_capture_is": {"inverted": "HSE06, DD-r²SCAN, HISS and r²SCAN"}, "range_of_λ_among_the_hybrids_as_percent_of_its_mean": 25}, "atoms_in_HSE06": {"orbital_that_takes_the_carrier": "By Löwdin's projections at x = 0.5 and one k-point, which can make like atoms differ, it has 30% on Sn1 (mostly s), 11% on O4 (mostly p), 8% on O7 (mostly p), 8% on O6 (mostly p) and 6% on O5 (mostly p), and 8% on the half of the atoms that is furthest from the defect.", "bonds_and_near_distances_that_change_most_Å_from_+2_to_+1": ["O4–Sn1 2.101 → 2.584", "O4–Zn2 2.106 → 1.983", "Zn1–O4 2.105 → 1.984", "O5–Sn1 2.018 → 2.108", "O7–Sn1 2.019 → 2.100", "O6–Sn1 2.019 → 2.100"], "columns": "atom | place at x = 0, in Å from the defect's middle | move to x = 1, in Å | moments at x = 0 and 1, in μB | Bader charges likewise", "nearest_atoms": ["Sn1 | 0.85 -0.49 -1.34 | 0.03 -0.03 0.13 | 0.23 0.00 | 2.09 1.51", "Ga1 | -0.85 0.49 1.34 | -0.01 0.01 0.11 | 0.02 0.00 | 1.93 1.92", "O1 | -0.81 0.47 3.19 | -0.11 0.06 0.12 | 0.01 0.00 | -1.32 -1.32", "O2 | -0.81 2.23 0.69 | -0.01 -0.02 0.02 | 0.01 0.00 | -1.32 -1.32", "O3 | -2.33 -0.41 0.69 | 0.01 0.01 0.02 | 0.01 0.00 | -1.32 -1.32", "O4 | 0.71 -0.41 0.76 | 0.01 0.00 0.61 | 0.09 0.00 | -1.32 -1.34", "O5 | -0.81 0.47 -1.96 | 0.01 0.00 -0.07 | 0.07 0.00 | -1.30 -1.32", "O6 | 2.48 0.50 -1.99 | 0.01 0.00 -0.09 | 0.09 0.00 | -1.29 -1.31", "O7 | 0.81 -2.40 -2.00 | 0.01 -0.02 -0.11 | 0.09 0.00 | -1.29 -1.31", "Zn1 | 0.81 -2.43 1.35 | 0.00 0.03 0.05 | 0.01 0.00 | 1.30 1.30", "Zn2 | 2.51 0.51 1.35 | -0.03 -0.01 0.05 | 0.01 0.00 | 1.30 1.30"]}, "curves_in_HSE06": {"columns": "x | Q in u½Å | the cell's energy in eV above its own minimum, of Ga_Zn–Sn_Zn(+2) | of Ga_Zn–Sn_Zn(+1). Brackets mark a point that the curve leaves out, as one charge's electrons are changing their state there or before it, and a dash one that wasn't obtained.", "points": ["-0.94 | -3.77 | 2.671 | (3.162)", "-0.77 | -3.09 | 1.468 | (1.941)", "-0.59 | -2.36 | 0.690 | (1.137)", "-0.37 | -1.48 | 0.210 | (0.614)", "0.00 | 0.00 | 0.000 | (0.293)", "0.17 | 0.67 | 0.029 | (0.230)", "0.33 | 1.33 | 0.112 | 0.174", "0.50 | 2.00 | 0.247 | 0.116", "0.67 | 2.67 | 0.434 | 0.060", "0.83 | 3.34 | 0.671 | 0.017", "1.00 | 4.00 | 0.954 | 0.000", "1.49 | 5.96 | 2.043 | 0.241", "1.73 | 6.94 | (2.764) | 0.673", "1.97 | 7.87 | (3.699) | 1.507", "2.15 | 8.60 | – | 2.723"]}, "host_crystal": {"primitive_cell_Å": ["3.2354 0.0000 0.0000", "-1.6177 2.8020 0.0000", "0.0000 0.0000 5.2115"], "supercell_matrix": [[2, 4, -1], [1, -3, -1], [-4, -3, -1]], "nearest_image_Å": 12.4, "means_over_directions_in_r²SCAN": {"optical_permittivity": 4.36, "static_permittivity": 9.08, "mean_longitudinal_optical_phonon_meV": 70}, "masses_of_one_band_and_valley_in_HSE06": {"electron": {"density_of_states": 0.25, "harmonic_mean": 0.25}, "hole": {"density_of_states": 1.7, "harmonic_mean": 0.7}}}, "notes_on_the_results": {"notes_with_values_in_HSE06_unless_they_name_another_method": ["Ga_Zn–Sn_Zn(+2) is never the lowest charge (a negative U), by at least 0.05 eV: +3 and +1 are equal at 2.03 eV from the valence band's edge.", "In the search for starts this pair at +2 lay above its separated parts at every Fermi level, so there it isn't bound, and would last only while they can't move.", "In HSE06, DD-r²SCAN and HISS an atom moves by over 0.6 Å, so one straight vibration describes the change only roughly.", "In r²SCAN an atom ended over 0.25 Å from its start, so the values are for another structure than HSE06's."]}, "run_times": ["HSE06 relaxation and search for lower electronic states in our DFT code, 3 runs (140 atoms): 19 to 26 s each on one H100.", "HSE06 in our DFT code: both charges' relaxations, the points of both curves, and the searches for lower electronic states (140 atoms): 212 s on one H100.", "HSE06 relaxation of the perfect supercell, and band edges in the primitive cell, in our DFT code (140 atoms): 13 s on one H200.", "HSE06 electron–phonon couplings with the band edges in our DFT code (140 atoms): 109 s on one H100.", "DD-r²SCAN in our DFT code: both charges' relaxations, the points of both curves, and the searches for lower electronic states (140 atoms): 233 s on one H100.", "DD-r²SCAN relaxation of the perfect supercell, and band edges in the primitive cell, in our DFT code (140 atoms): 17 s on one H200.", "HISS in our DFT code: both charges' relaxations, the points of both curves, and the searches for lower electronic states (140 atoms): 248 s on one H100.", "HISS relaxation of the perfect supercell, and band edges in the primitive cell, in our DFT code (140 atoms): 26 s on one H200.", "r²SCAN in our DFT code: both charges' relaxations, the points of both curves, and the searches for lower electronic states (140 atoms): 705 s on 32 vCPUs (AMD EPYC 9755).", "r²SCAN relaxation of the perfect supercell, and band edges in the primitive cell, in our DFT code (140 atoms): 12 s on 32 vCPUs (AMD EPYC)."]}